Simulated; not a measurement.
{"formula": "PdBiSb", "space_group": "P2_1/m", "property": "band gap", "method": {"name": "HSE06, without phonons or spin–orbit coupling, but for the values that name the coupling", "program": "dft", "known_error": "In our tests HSE06 closed several narrow gaps, of up to 0.3 eV, and an optical one of 0.75 eV. A zero can also be false where the real crystal has a lower symmetry."}, "caution": "The crystal's structure or ground state is in some doubt; see the notes after the results.", "values": {"band_gap_eV": 0.0, "band_gap_with_spin_orbit_eV": 0.0}, "structure": {"cell": {"a": 5.097, "b": 4.327, "c": 7.086, "beta": 106.63}, "sites": [["Pd", "2e", 0.1759, 0.25, 0.299], ["Bi", "2e", 0.7442, 0.25, 0.9423], ["Sb", "2e", 0.7395, 0.25, 0.4573]], "relaxed_in": "r²SCAN+rVV10", "starting_structure": "a calculated one from the Alexandria database"}, "ground_state": {"method": "r²SCAN+rVV10", "program": "dft", "energy_above_hull_meV_per_atom": 47, "band_gap_eV": 0.0, "band_gap_with_spin_orbit_eV": 0.0, "magnetic_order": "none"}, "notes_on_the_results": {"notes": ["When HSE06 is made self-consistent with spin–orbit coupling, there is still no gap.", "The remaining notes are on the crystal's structure and ground state.", "Another structure of this formula, one built by analogy with a form of PtBiSb, in space group P2_13, lies 30 meV per atom below the crystal."]}, "run_times": {"this_property": ["HSE06 single point with band energies (6 atoms, 96 k-points, bands at 11 k-points): 17 s on 16 vCPUs (Intel Xeon).", "r²SCAN+SOC single point with band energies (6 atoms, 200 k-points, with a search for the band edges over many further k-points): 28 s on 16 vCPUs (Intel Xeon).", "HSE06+SOC single point with band energies (6 atoms, 96 k-points, bands at 4 k-points): 2.9 min on 16 vCPUs (Intel Xeon).", "r²SCAN single point, 2 runs (6 atoms): 8 s (72 k-points) and 26 s (560 k-points) on 4 vCPUs (Intel Xeon).", "r²SCAN single point with band energies (6 atoms, 288 k-points, bands at 420 k-points): 13 s on 16 vCPUs (Intel Xeon).", "Together these used 63 vCPU-minutes."]}}